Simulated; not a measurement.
{"formula": "YCd2NpO6", "space_group": "R3", "property": "relaxed structure and formation energy", "method": {"name": "r²SCAN+U (U = 1 eV on Np)", "program": "dft", "known_error": "On 18 oxides and halides of Np and Pu in our tests, each left out of the fit of its elements' energies, it missed measured formation enthalpies by 0.04 eV per atom on average, but, partly against estimated enthalpies, it put some halides 0.05 to 0.27 too low."}, "notes": ["A learned potential took the relaxation's first steps, and DFT finished it. No distortion of lower symmetry was looked for, except any that an order of spins or orbitals brings, so the crystal may be unstable against one.", "The values with spin–orbit coupling rest on a further run, with no atom moved and the spins started along c. All the others leave it out.", "The hull is built from a list of measured and predicted phases of these elements, in the same method. Most of those were relaxed by a learned potential and then loosely by DFT, which in a few left the potential's cell as it was.", "The energies of the metals with a U, and of O₂, F₂ and Cl₂, each have a shift that is fitted to measured formation enthalpies.", "A label such as Cd1 counts that element's sites, in the structure's order.", "The formation energy is relative to hcp Y (ferromagnetic in r²SCAN, unlike the real metal; the moments lower that metal by about 40 meV per Y atom), hcp Cd, Np's fitted energy and O₂'s fitted energy.", "Our list of phases has no other structure of this formula, so none was compared.", "The moments on neptunium are the spins alone, without the orbital moment, which opposes the spin and is usually as large or larger. The real moments on neptunium, and their order, may be quite different, or they may vanish.", "Neptunium has no stable isotope, so this crystal is radioactive.", "The formation energy isn't corrected for spin–orbit coupling.", "In our tests on NpO₂ and PuO₂, the gap in r²SCAN+U was 0.9 to 1.4 eV too narrow (against the measured gaps in McCleskey et al., J. Appl. Phys. 113, 013515, 2013).", "With spin–orbit coupling a gap in r²SCAN+U is usually too narrow, so it needn't be nearer the real one than the gap without.", "r²SCAN+U can choose the wrong magnetic order, or give one to a crystal that really has none."], "caution": "Some of these results are doubtful; see the notes after them.", "values": {"formation_energy_eV_per_atom": -2.633, "energy_above_hull_meV_per_atom": 74, "band_gap_eV": 1.81, "gap_is_direct": false, "least_direct_gap_eV": 1.92, "density_g_per_cm3": 7.51, "volume_Å3_per_atom": 14.3, "magnetic_order": "ferromagnetic", "kind_of_order_is_decided_in_this_method": false, "net_moment_μB_per_formula_unit": 2.0, "band_gap_with_spin_orbit_eV": 1.44, "dimensions_of_bonding": 3, "is_polar": true, "nearest_neighbours_Å": {"Np–O": 2.16, "Cd–O": 2.22, "Y–O": 2.23}, "neighbours": {"Y": "6 O (3 at 2.23 and 3 at 2.31 Å) [YO₆ octahedron, angles 83 to 98°]", "Cd1": "6 O (3 at 2.23 and 3 at 2.51 Å) [CdO₆ octahedron, uneven bonds, angles 75 to 111°]", "Cd2": "6 O (3 at 2.22 and 3 at 2.54 Å) [CdO₆ octahedron, uneven bonds, angles 69 to 112°]", "Np": "6 O at 2.16 Å [NpO₆ octahedron, angles 84 to 96°]", "O1": "1 Np at 2.16 Å, 2 Cd at 2.22 and 2.51 Å and 1 Y at 2.31 Å", "O2": "1 Np at 2.16 Å, 2 Cd at 2.23 and 2.54 Å and 1 Y at 2.23 Å"}, "shortest_distances_of_other_pairs_Å": {"Y–Cd": 3.29, "Cd–Np": 3.3}, "lowest_mixture_of_other_formulas": [{"formula": "YNpO4", "space_group": "R-3m", "share_of_atoms": 0.6, "formation_energy_eV_per_atom": -3.625, "structure_is_from": "Alexandria"}, {"formula": "CdO", "space_group": "Fm-3m", "share_of_atoms": 0.4, "formation_energy_eV_per_atom": -1.331, "structure_is_from": "the Materials Project"}], "energy_above_that_mixture_meV_per_atom": 74}, "structure": {"cell": {"a": 5.706, "c": 15.213}, "sites": [["Y", "3a", 0, 0, 0], ["Cd", "3a", 0, 0, 0.216], ["Cd", "3a", 0, 0, 0.7215], ["Np", "3a", 0, 0, 0.5046], ["O", "9b", 0.0101, 0.3768, 0.7648], ["O", "9b", 0.0205, 0.7193, 0.5952]], "relaxed_in": "r²SCAN+U (U = 1 eV on Np)", "before_relaxation": {"source": "a calculated one from the Alexandria database", "space_group": "R3", "cell": {"a": 5.767, "c": 15.328}, "sites": [["Y", "3a", 0, 0, 0], ["Cd", "3a", 0, 0, 0.2167], ["Cd", "3a", 0, 0, 0.7221], ["Np", "3a", 0, 0, 0.5045], ["O", "9b", 0.0068, 0.3776, 0.7642], ["O", "9b", 0.0247, 0.721, 0.5935]]}}, "notes_on_the_results": {"notes": ["The lowest orders that were compared lie within 1 meV per magnetic atom of each other, so in this method the crystal would order only below about 10 K, if at all, unless other pairs of spins couple more strongly.", "Through its 6 O, Y shares a face with 1 Cd, edges with 3 Cd, and corners with 3 Cd and 6 Np. Through its 6 O, Cd1 shares a face with 1 Y, edges with 3 Np, and corners with 3 Y and 6 Cd (Cd–O–Cd 120 to 124°). Through its 6 O, Cd2 shares a face with 1 Np, edges with 3 Y, and corners with 6 Cd (Cd–O–Cd 120 to 124°) and 3 Np. Through its 6 O, Np shares a face with 1 Cd, edges with 3 Cd, and corners with 6 Y and 3 Cd.", "The magnetic order is undecided, since the lowest states are too close to rank with confidence.", "The gap depends on the order: in r²SCAN+U and on the same k-points, another state, with opposed spins and no net moment, has a gap that is 0.10 eV wider.", "Occupations of the f shells' natural orbitals, out of 1 for each spin, with U = 1 eV on Np: Np, majority 1.00, 0.99, 0.28 × 2, 0.18, 0.10 × 2 and minority 0.17 × 3, 0.08 × 2, 0.05, 0.00. These 5f orbitals are found without spin–orbit coupling, which would mix them, so the real states are combinations of them.", "The electrons with a U may settle in several states, and this is the lowest that a search found in this cell.", "The band gap is indirect, from the zone-boundary point k = (0, 0.5, 1) to a point near k = (0.17, 0.16, 0). Both edges of the gap belong to the majority spin. The least direct gap within one spin lies at a point near k = (0.12, 0.44, 0.17). Here k is in the reciprocal axes of the conventional cell."]}, "run_times": {"relaxation_and_ground_state": ["The learned potential PET-OMat, first guess at the structure, which DFT may not use (10 atoms): 8 s on 4 vCPUs (Intel Xeon).", "r²SCAN+U single point, 7 runs: from 9 s (10 atoms, 50 k-points, light settings) to 49 s (10 atoms, 4×4×4 k-mesh, spin-polarised) on 4 vCPUs, summing to 3.1 min.", "r²SCAN+U single point, 6 runs (spin-polarised): from 17 s (10 atoms, 4×4×4 k-mesh) to 1.7 min (20 atoms, 196 k-points) on 16 vCPUs (Intel Xeon), summing to 4.2 min.", "r²SCAN+U search for the lowest filling of the orbitals, 2 runs (10 atoms, 16 k-points, spin-polarised, light settings): 13 s to 2.2 min each on 4 vCPUs (Intel Xeon).", "r²SCAN+U relaxation (10 atoms, 4×4×4 k-mesh, spin-polarised, 9 steps): 2.9 min on 4 vCPUs (Intel Xeon).", "r²SCAN+U single point with band energies, 2 runs (10 atoms, 392 k-points, spin-polarised): 22 s (bands at 91 k-points) and 41 s (bands at 66 k-points) on 16 vCPUs.", "r²SCAN+U single point with band energies (10 atoms, 50 k-points, bands at 17 k-points, spin-polarised): 45 s on 4 vCPUs (Intel Xeon).", "r²SCAN+U+SOC single point with band energies, 2 runs (10 atoms, 50 k-points): 39 s (bands at 17 k-points) and 4.6 min (with a search for the band edges over many further k-points) on 16 vCPUs (Intel Xeon).", "Together these used 3.4 vCPU-hours."]}}